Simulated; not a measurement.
{"material": "amorphous SiO₂/largely crystalline HfO₂ with an oxide layer of 50% Ce and 50% Dy", "family": "dipole layers between amorphous silica and largely crystalline hafnia", "design": {"dopant": "Ce", "codopant": "Dy", "share": 50}, "added_cations_1e14_per_cm2": {"Ce": 3.63, "Dy": 3.63}, "method": "Learned potentials made this structure. NEP89 quenched the two films, and PET-MAD relaxed them, and then, with every mass set to 25 u, melted the middle of the stack at 5000 K, held it at 3200 K for 4.5 ps, cooled it to 1400 K in 9 ps and then to 100 K, and relaxed it. r²SCAN in our DFT code at 500 eV (PAW, Γ point, dipole correction) then relaxed it for up to 12 steps, towards 0.12 eV/Å. Atoms tagged 0 stayed where the potentials put them, and those tagged 2 moved as one body. The undoped stacks' and crystalline oxides' values were calculated beforehand in our DFT code, with the same PAW files. A threshold shift is the vacuum step of a blank, which is the same stack with a layer of HfO₂, less this stack's. The learned potential is poor for open 4f shells, so it melted Y in place of Dy, and only the DFT relaxation tells the two apart. There Dy is trivalent, with its 4f electrons held in the core, so their levels are left out of the gap.", "check_against_measurements": "This method missed its check: for six elements, differences between mean shifts were 0.32 V off, where 0.25 was allowed and predicting no change gives 0.44. That supports a large change's direction, and not its size. The other quantities are unchecked. No measured shift was compared for Ce. Measured with Dy alone, in other stacks: about −0.25 V from a 1 nm cap, of which an unknown share reached the interface (Van Elshocht et al., Journal of Vacuum Science and Technology B 27, 209, 2009).", "limits": "There is no silicon channel, gate metal or fixed charge, and the layer was put at the interface by hand. The potentials have no explicit long-range electrostatics. PET-MAD's energies favour large dipoles more than r²SCAN's do, so it probably exaggerates differences between layers. The slab's free faces can set its gap. The melt's height is fixed by an assumed volume for each oxide, which the added thickness mostly repeats.", "note": "This is one small glass. Its step scatters from glass to glass by 0.6 to 1.2 V, depending on the layer, so only the mean of many is a prediction. A state's shares are as our DFT code divides it among the atoms, and another division would give other shares.", "caution": "Some of these results are doubtful; see the notes after them.", "zero_of_the_shifts": "The blank only adds HfO₂ to HfO₂, which should shift nothing, yet its vacuum step lies 0.26 ± 0.05 V from that of the stack with no layer, for an unknown cause. So the zero of these shifts is unsure by about that much, and those from the blank were mostly more negative than the measured ones.", "threshold_shift_of_all_cells_V": {"mean": -0.493, "standard_error": 0.064, "cells": 121, "mean_from_the_stack_with_no_layer": -0.224}, "r2SCAN": {"vacuum_step_hafnia_less_silica_eV": -0.46, "slab_gap_eV": 0.517, "highest_filled_state_shares": {"Si": 0.0, "O": 0.95, "Hf": 0.05, "Dy": 0.0, "Ce": 0.0}, "lowest_empty_state_shares": {"Si": 0.0, "O": 0.04, "Hf": 0.0, "Dy": 0.0, "Ce": 0.96}, "threshold_shift_V": -0.932, "largest_force_left_eV_per_angstrom": 0.044, "dopants": {"Ce": {"effective_coordination_number": 4.77, "oxygen_bond_angstrom": 2.202, "share_of_its_oxygens_on_Si": 0.55, "share_of_its_oxygens_on_Hf": 0.45}, "Dy": {"effective_coordination_number": 5.76, "oxygen_bond_angstrom": 2.264, "share_of_its_oxygens_on_Si": 0.37, "share_of_its_oxygens_on_Hf": 0.53}}, "Si_O_Si_bridges": 40, "oxygens_on_one_Si": 16, "O_O_bonds": 0}, "structure_from_the_learned_potentials": {"cell_angstrom": [10.5, 10.5, 29.0], "elements": "Si O O O O O O O O O Si Si O Si O O O O O Si O O Si Si Si O O Si O O O O O Si Si Si Si O O O Si O Si O O Si O Si O O O O O O O Si Si O O Si O Si Si O O Si O O O O O Si Hf Hf O Hf Hf O O O Hf O Hf O O O O O O O O O O O Hf Hf O O O O O O O O O O O Hf O O O Hf O Hf Hf O Hf O O Hf O Hf Hf O O Hf O O Hf O O Hf Hf O Hf O O O Hf O Hf O O Hf Dy Ce O Ce Dy O O O Ce O O Dy O O O O O Dy O O O Ce", "tags": "0100100000001111101000011001101000111101010101101010101100100110000111101112121222122222222111221122211212211212121112121222111221112121111212211111111111111111111111", "positions_angstrom": [[1.001, 0.464, 6.053], [0.795, 8.997, 9.533], [0.733, 9.462, 5.427], [10.414, 1.648, 5.712], [2.208, 4.997, 11.938], [9.079, 9.995, 8.391], [3.467, 5.588, 7.266], [7.79, 6.24, 5.065], [2.524, 7.428, 5.44], [0.857, 7.606, 7.378], [3.625, 1.691, 6.517], [9.263, 5.832, 5.648], [5.183, 1.429, 18.078], [5.41, 6.44, 15.395], [0.874, 1.824, 12.812], [6.686, 1.611, 12.061], [8.172, 4.712, 9.605], [1.061, 4.887, 7.615], [9.052, 1.315, 18.24], [0.24, 6.236, 8.008], [2.949, 3.075, 7.004], [9.174, 3.035, 7.745], [0.988, 7.881, 5.776], [7.777, 1.044, 11.002], [3.322, 4.335, 10.925], [4.939, 6.402, 5.117], [7.831, 2.153, 5.687], [0.112, 0.776, 11.846], [10.33, 6.318, 9.552], [4.55, 7.909, 7.198], [4.853, 1.426, 10.132], [6.599, 3.22, 7.745], [0.977, 0.293, 7.659], [2.572, 4.368, 7.878], [6.066, 1.093, 13.464], [0.105, 10.315, 8.938], [9.071, 5.777, 10.48], [8.194, 6.903, 11.168], [10.41, 6.859, 5.056], [5.055, 7.648, 11.914], [3.802, 6.824, 6.232], [7.546, 9.902, 10.475], [9.294, 2.764, 6.121], [7.91, 2.145, 9.834], [5.089, 1.95, 5.849], [4.773, 6.704, 10.656], [2.784, 4.083, 9.438], [7.906, 3.385, 8.722], [0.22, 0.87, 10.194], [3.947, 0.714, 7.75], [8.773, 4.134, 18.335], [9.305, 6.053, 7.272], [3.733, 0.444, 15.916], [6.349, 5.993, 7.227], [4.739, 5.099, 11.0], [3.946, 1.43, 11.454], [7.565, 9.588, 8.721], [6.233, 4.165, 5.29], [3.251, 6.91, 10.087], [6.339, 5.727, 5.621], [6.504, 0.295, 8.495], [4.918, 0.288, 8.952], [0.804, 5.763, 12.251], [2.498, 0.951, 5.606], [7.126, 8.416, 7.702], [6.422, 2.822, 6.158], [9.533, 4.225, 5.396], [9.013, 0.878, 12.031], [5.836, 7.03, 9.487], [3.494, 2.946, 11.699], [4.334, 9.445, 9.59], [5.906, 7.376, 7.932], [1.788, 2.704, 19.873], [8.843, 2.71, 19.82], [0.591, 9.854, 12.56], [8.771, 7.03, 23.516], [5.305, 8.224, 19.794], [1.767, 8.284, 21.931], [4.038, 7.325, 15.883], [1.77, 0.309, 22.126], [3.52, 9.696, 22.415], [5.27, 8.284, 21.933], [7.09, 5.328, 18.469], [0.023, 5.88, 23.939], [3.52, 3.073, 23.886], [8.77, 5.557, 22.13], [0.02, 8.32, 23.888], [5.268, 3.033, 21.93], [7.016, 3.072, 23.886], [7.019, 8.322, 23.891], [3.521, 0.633, 23.94], [3.464, 4.468, 16.458], [3.514, 4.195, 20.191], [7.258, 9.608, 16.358], [3.52, 4.445, 22.415], [0.02, 9.694, 22.418], [9.134, 9.17, 18.119], [7.059, 9.412, 20.186], [0.021, 3.071, 23.884], [7.019, 0.632, 23.944], [1.77, 3.034, 21.93], [3.741, 9.512, 20.219], [0.082, 1.607, 20.18], [3.521, 5.882, 23.942], [2.108, 9.006, 14.627], [8.769, 8.284, 21.933], [5.272, 0.308, 22.126], [0.122, 0.125, 18.728], [7.051, 1.727, 19.928], [5.269, 5.559, 22.126], [1.806, 1.295, 18.319], [7.02, 9.695, 22.42], [2.74, 0.37, 11.464], [1.772, 7.029, 23.513], [3.388, 5.155, 18.367], [6.965, 4.244, 20.252], [5.337, 2.781, 19.82], [8.769, 0.308, 22.13], [6.323, 7.552, 14.627], [5.271, 1.78, 23.513], [4.384, 6.702, 18.99], [8.77, 1.78, 23.515], [5.269, 7.03, 23.516], [7.018, 5.883, 23.94], [10.331, 9.506, 20.314], [3.542, 0.165, 18.585], [10.362, 6.74, 19.974], [0.021, 0.632, 23.94], [1.771, 1.781, 23.513], [1.607, 4.04, 18.394], [8.947, 8.222, 13.906], [0.009, 5.377, 18.637], [7.018, 4.445, 22.415], [7.06, 6.959, 19.61], [0.021, 4.445, 22.414], [2.898, 2.701, 14.673], [3.597, 1.659, 20.037], [10.479, 4.126, 20.292], [8.908, 8.032, 19.816], [1.773, 5.559, 22.123], [0.4, 8.164, 13.734], [3.516, 8.323, 23.885], [8.769, 3.034, 21.931], [2.069, 8.009, 16.571], [7.106, 8.235, 12.514], [8.457, 7.919, 16.158], [0.216, 7.865, 15.827], [2.31, 0.705, 14.046], [4.663, 2.532, 16.235], [8.88, 6.52, 17.794], [5.118, 9.301, 18.016], [4.472, 1.041, 12.973], [2.505, 8.778, 10.666], [6.392, 6.056, 16.637], [9.994, 5.038, 11.661], [7.177, 0.15, 18.349], [4.912, 5.271, 14.402], [1.734, 6.394, 17.686], [0.972, 7.344, 11.914], [1.884, 9.394, 17.892], [5.341, 4.066, 18.187], [5.277, 9.376, 15.628], [6.142, 1.978, 14.786], [0.845, 5.938, 13.894], [6.373, 10.035, 13.7], [2.834, 4.757, 14.487]]}, "structure_after_r2SCAN": {"cell_angstrom": [10.5, 10.5, 29.0], "elements": "Si O O O O O O O O O Si Si O Si O O O O O Si O O Si Si Si O O Si O O O O O Si Si Si Si O O O Si O Si O O Si O Si O O O O O O O Si Si O O Si O Si Si O O Si O O O O O Si Hf Hf O Hf Hf O O O Hf O Hf O O O O O O O O O O O Hf Hf O O O O O O O O O O O Hf O O O Hf O Hf Hf O Hf O O Hf O Hf Hf O O Hf O O Hf O O Hf Hf O Hf O O O Hf O Hf O O Hf Dy Ce O Ce Dy O O O Ce O O Dy O O O O O Dy O O O Ce", "tags": "0100100000001111101000011001101000111101010101101010101100100110000111101112121222122222222111221122211212211212121112121222111221112121111212211111111111111111111111", "positions_angstrom": [[1.001, 0.464, 6.053], [0.834, 9.013, 9.552], [0.733, 9.462, 5.427], [10.414, 1.648, 5.712], [2.187, 4.949, 11.866], [9.079, 9.995, 8.391], [3.467, 5.588, 7.266], [7.79, 6.24, 5.065], [2.524, 7.428, 5.44], [0.857, 7.606, 7.378], [3.625, 1.691, 6.517], [9.263, 5.832, 5.648], [5.186, 1.113, 17.923], [5.313, 6.194, 15.169], [0.875, 1.778, 12.811], [6.641, 1.532, 12.028], [8.156, 4.717, 9.577], [1.061, 4.887, 7.615], [9.038, 0.947, 18.068], [0.24, 6.236, 8.008], [2.949, 3.075, 7.004], [9.174, 3.035, 7.745], [0.988, 7.881, 5.776], [7.765, 1.027, 10.981], [3.325, 4.274, 10.896], [4.939, 6.402, 5.117], [7.831, 2.153, 5.687], [0.084, 0.762, 11.832], [10.339, 6.31, 9.548], [4.55, 7.909, 7.198], [4.797, 1.419, 10.127], [6.599, 3.22, 7.745], [0.977, 0.293, 7.659], [2.572, 4.368, 7.878], [6.041, 0.971, 13.419], [0.11, 10.304, 8.938], [9.067, 5.761, 10.443], [8.182, 6.897, 11.084], [10.41, 6.859, 5.056], [4.899, 7.618, 11.841], [3.802, 6.824, 6.232], [7.548, 9.885, 10.46], [9.294, 2.764, 6.121], [7.897, 2.15, 9.836], [5.089, 1.95, 5.849], [4.714, 6.648, 10.583], [2.782, 3.998, 9.423], [7.906, 3.385, 8.722], [0.194, 0.869, 10.186], [3.947, 0.714, 7.75], [8.742, 3.708, 18.129], [9.305, 6.053, 7.272], [3.716, 0.219, 15.771], [6.349, 5.993, 7.227], [4.735, 5.049, 10.933], [3.901, 1.392, 11.454], [7.565, 9.588, 8.721], [6.233, 4.165, 5.29], [3.214, 6.836, 9.964], [6.339, 5.727, 5.621], [6.504, 0.295, 8.495], [4.918, 0.287, 8.948], [0.788, 5.713, 12.185], [2.498, 0.951, 5.606], [7.126, 8.416, 7.702], [6.422, 2.822, 6.158], [9.533, 4.225, 5.396], [8.991, 0.907, 12.025], [5.832, 7.017, 9.485], [3.488, 2.92, 11.744], [4.36, 9.43, 9.584], [5.906, 7.376, 7.932], [1.761, 2.384, 19.692], [8.847, 2.349, 19.657], [0.504, 9.823, 12.54], [8.764, 6.702, 23.334], [5.274, 7.902, 19.607], [1.76, 7.957, 21.749], [3.991, 7.105, 15.694], [1.764, -0.018, 21.944], [3.513, 9.369, 22.233], [5.263, 7.957, 21.751], [7.091, 4.946, 18.166], [0.016, 5.553, 23.757], [3.513, 2.746, 23.704], [8.763, 5.23, 21.948], [0.013, 7.992, 23.706], [5.262, 2.706, 21.748], [7.009, 2.745, 23.704], [7.012, 7.995, 23.709], [3.514, 0.306, 23.758], [3.577, 4.332, 16.24], [3.493, 3.878, 20.0], [7.22, 9.339, 16.184], [3.513, 4.118, 22.233], [0.013, 9.367, 22.236], [9.069, 8.785, 17.946], [7.04, 9.069, 20.025], [0.014, 2.744, 23.702], [7.012, 0.305, 23.762], [1.764, 2.707, 21.748], [3.747, 9.196, 20.039], [0.074, 1.244, 20.004], [3.514, 5.555, 23.76], [2.13, 8.819, 14.438], [8.762, 7.957, 21.751], [5.265, -0.019, 21.944], [0.107, -0.224, 18.55], [7.038, 1.407, 19.775], [5.262, 5.232, 21.945], [1.778, 0.96, 18.14], [7.013, 9.368, 22.238], [2.689, 0.337, 11.434], [1.765, 6.702, 23.331], [3.36, 4.859, 18.199], [6.94, 3.968, 20.026], [5.329, 2.47, 19.661], [8.762, -0.019, 21.949], [6.262, 7.317, 14.449], [5.264, 1.452, 23.332], [4.218, 6.448, 18.856], [8.763, 1.453, 23.333], [5.263, 6.702, 23.334], [7.012, 5.556, 23.758], [10.327, 9.15, 20.124], [3.531, -0.143, 18.435], [10.186, 6.353, 19.592], [0.014, 0.305, 23.758], [1.764, 1.454, 23.331], [1.626, 3.685, 18.143], [8.866, 8.053, 13.764], [-0.042, 4.968, 18.315], [7.012, 4.118, 22.233], [7.066, 6.688, 19.12], [0.014, 4.118, 22.232], [2.808, 2.467, 14.726], [3.579, 1.346, 19.86], [10.489, 3.778, 20.057], [8.852, 7.754, 19.697], [1.766, 5.232, 21.941], [0.32, 8.096, 13.622], [3.509, 7.996, 23.703], [8.762, 2.707, 21.749], [2.023, 7.72, 16.379], [7.035, 8.135, 12.431], [8.4, 7.62, 16.003], [0.154, 7.846, 15.678], [2.284, 0.521, 14.012], [4.648, 2.301, 16.154], [8.899, 5.929, 17.193], [5.101, 8.987, 17.835], [4.436, 0.96, 12.955], [2.559, 8.716, 10.663], [6.263, 5.678, 16.373], [9.966, 4.994, 11.62], [7.147, -0.171, 18.197], [4.74, 5.14, 14.072], [1.658, 6.032, 17.344], [0.961, 7.284, 11.837], [1.903, 9.053, 17.736], [5.292, 3.75, 18.003], [5.226, 9.118, 15.498], [6.165, 1.838, 14.745], [0.826, 5.852, 13.826], [6.312, 9.903, 13.607], [2.743, 4.507, 14.361]]}, "notes_on_the_results": {"known_limit": "Where our DFT code holds a lanthanide's 4f shell in the core, it uses pslibrary's PAW files with an added f projector. That projector was set by agreement with VASP, so a repeat in VASP isn't wholly independent. "}, "run_times": ["melt and quench of 2 cells with the learned potential PET-MAD, 64 runs (166 atoms): 2,069 to 6,482 s each on 4 vCPUs (AMD EPYC, Intel Xeon).", "r²SCAN relaxation in our DFT code, 128 runs (166 atoms): 449 to 12,205 s each on 16 vCPUs (AMD EPYC, Intel Xeon).", "HSE06 single point in our DFT code, 3 runs (166 atoms): 586 to 864 s each on 16 vCPUs (AMD EPYC, Intel Xeon)."]}